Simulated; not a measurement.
{"formula": "MnNiCu2", "space_group": "I4/mmm", "property": "plasma frequency and Fermi velocity", "method": {"name": "r²SCAN", "program": "The DFT code and BoltzTraP2 26.3.1", "known_error": "In our tests on 28 metals, its plasma frequencies missed the measured ones by 13% in the median and were mostly too high, most of all in the magnets Fe and FeSn, at 1.7 and 2.6 times the measured."}, "notes": ["BoltzTraP2 interpolated the bands from 380 irreducible k-points. The sums over the Fermi surface are at 300 K, without spin–orbit coupling. The plasma frequency is Drude's, unscreened. All electrons are taken to have one mean free path λ, which isn't calculated. Correlations that make electrons heavier are left out.", "These are the figures of the magnetic order that is given, and can change much with that order.", "The remaining notes are on the crystal's structure and ground state.", "r²SCAN can give a metal moments that are too large, or that the real one lacks, and can choose the wrong order."], "values": {"plasma_frequency_eV": 6.1, "rms_fermi_velocity_1e5_m_per_s": 6.61, "resistivity_times_mean_free_path_1e-16_ohm_m2": 9.7, "lowest_plasma_frequency_eV": 5.9, "highest_plasma_frequency_eV": 6.49, "resistivity_times_mean_free_path_along_best_axis_1e-16_ohm_m2": 8.73, "resistivity_times_mean_free_path_along_worst_axis_1e-16_ohm_m2": 10.3, "spin_polarisation_of_current_percent": 50}, "structure": {"cell": {"a": 3.545, "c": 7.512}, "sites": [["Mn", "2a", 0, 0, 0], ["Ni", "2b", 0, 0, 0.5], ["Cu", "4d", 0, 0.5, 0.25]], "relaxed_in": "r²SCAN", "starting_structure": "a calculated one from the Alexandria database"}, "ground_state": {"method": "r²SCAN", "program": "dft", "energy_above_hull_meV_per_atom": 64, "magnetic_order": "ferromagnetic"}, "notes_on_the_results": {"notes": ["The plasma frequency is 5.90 eV in the ab plane and 6.49 along c, with a root mean square of 6.10.", "The resistivity times λ is 10.3 × 10⁻¹⁶ Ω m² in the ab plane and 8.73 along c, with a harmonic mean of 9.70.", "The mean plasma frequency is 5.28 eV for the majority spin and 3.06 eV for the minority spin, which add in squares. In these sums the two spins have 0.15 and 0.24 states per eV and atom, with root-mean-square velocities of 9.17 and 4.24 × 10⁵ m/s. With one relaxation time, the current's spin polarisation is 50%, in favour of the majority spin."]}, "run_times": {"this_property": ["r²SCAN single point with band energies, 3 runs (4 atoms, 4,500 k-points, spin-polarised): from 12 s (bands at 380 k-points) to 21 s (bands at 320 k-points) on 16 vCPUs (Intel Xeon), summing to 53 s.", "BoltzTraP2, band interpolation and Boltzmann transport, 2 runs (4 atoms, 7 bands): 12 s (380 irreducible k-points) and 13 s (153 irreducible k-points) on 4 vCPUs (AMD EPYC).", "Together these used 16 vCPU-minutes."]}}